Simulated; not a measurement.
{"film": "amorphous GeSe", "gas": "H₂", "bond": "Ge–Ge", "reaction": "Ge–Ge + H₂ → Ge–H + H–Ge", "method": "Plane-wave PAW DFT in VASP 6.6.1, at Γ, in fixed periodic cells with one molecule and no spin. The learned potential PET-MAD, with D3(BJ), proposed paths from each bond's roomiest sides, chose the bonds that DFT repeats, and chose the optimiser's steps. r²SCAN+rVV10 converged every minimum and saddle on its own forces at 400 eV, and relaxed down both sides of each saddle. Vibrations, and the energies that an outcome or a doubt quotes, are also at those settings. The other energies are single points at those structures, at 600 eV and with harder PAW datasets for most non-metals, in r²SCAN+rVV10, r²SCAN, rev-vdW-DF2 and PBE0-D3(BJ), of which the last three may prefer other structures. The top and the products were also tried as a triplet and with opposed spins, in r²SCAN+rVV10.", "cells": "The film is modelled by 6 periodic cells, with no surface, which were chosen from 10 for a low energy and a wide gap. First a learned NEP potential quenched them from the melt at a median of about 0.5 K/ps under 0.3 GPa, and the learned PET-MAD-S 1.6 annealed those. r²SCAN, in an earlier build of our DFT code, then aged each by keeping whichever of over 100 local disturbances lowered it, and r²SCAN+rVV10 relaxed it to zero stress. This record uses 3 of them, with their atoms relaxed again in VASP.", "atoms_in_a_cell": {"Ge": 52, "Se": 52}, "check_against_measurements": "These reactions missed our check against the literature, which is thin, and covers only H₂O and H₂ at Si–O, Ge–O, Si–Si and Si–N. With zero-point energies, r²SCAN+rVV10's lowest energies of reaction were 0.5 to 1.6 eV under four measured enthalpies, in silica, a sodium silicate and amorphous silicon, with one sign right. That mean error of 1.1 eV, or 530% of their size, misses both our first mark of 35% and the looser 0.3 eV that replaced it. Looking afterwards, we found each measured value between our lowest and typical ones, so these quickly made cells' most strained bonds are probably weaker than those that such measurements see. Only two of three measured orders were right, as H₂ came out harder to free from silicon than from its nitride. Two barriers met their mark of 25% on average, which says little: H₂'s release from silicon was 36% too high, and SiO₂'s typical barrier for H₂O matched a value that a model only extrapolates from the growth of cracks.", "known_errors": "In 14 such reactions of small molecules, all four functionals put the top too low against CCSD(T), by 0.16 to 0.23 eV on average (12 to 18%). So their agreement doesn't bound the error, and a rate may be 10³ to 10⁴ times too high at 25 °C, though tunnelling would raise the true one. Their energies of reaction were 0.03 to 0.05 eV off (4 to 8%). At 26 bonds in films, none of them a sulphide or selenide, our second DFT code agreed in r²SCAN+rVV10 to about 0.01 eV (1 to 2%). So did a 2×2×2 mesh, but for In₂O₃ and silicon's Si–Si, where it was 0.05 to 0.08 eV higher (3 to 13%). The search can miss the molecule's lowest pose near a bond, which leaves a barrier too low. The rest is by the learned potential. In a cell twice as wide, tops moved by 0.05 eV on average (3%) and products by 0.08 eV (13%), mostly down. The choice of random bonds leaves a typical value unsure by about 0.2 eV (11% of a top, and 27% of an energy of reaction), and a lowest value depends on these cells' few most strained bonds. In eight cases of silicon's compounds with no metal, a search with twice the effort moved no lowest or median top or energy of reaction by over 0.07 eV (7% of their mean size).", "definitions": "The molecule H–Y splits across one of the film's bonds M–X, to give M–Y and X–H. Here M is Ge, X is Ge, and Y is the molecule's other H. Energies over the free gas include the strain of making room in a cell of fixed volume, which a surface would spare, and which can outweigh the bonds' own energies in a dense film or for a large molecule. The molecule reacts alone, inside the film. A second molecule, a surface, a charge or a radical can lower the barrier greatly. Other reactions, as where H goes to an atom that isn't bonded to M, weren't searched, and may be easier or end lower. These products too may lie lower once they have moved further apart. The top is the path's highest saddle, and the barrier counts from the lowest minimum found before it, which is usually the intact molecule near the bond or bound to M. Its way through the film to that minimum isn't included, and may be the slower step. The potential also proposed other forms of the molecule and of the products near the path's two ends, and the ways between those and the path weren't followed. The energy of reaction is that of the products' lowest form found. Where the film relaxed lower once the gas was taken away, energies count from that. Rates are for one bond, by harmonic transition-state theory, with no tunnelling or back reaction. Only the molecule, M, X and X's own H vibrate, none more softly than 60 cm⁻¹. A prefactor goes with the barrier as given, and so holds the zero-point term. The rate at 1 bar is the rate once there times the chance that a molecule is there, in equilibrium with an ideal gas, and free energies have each gas at 1 bar. The film needn't last at these temperatures.", "search": "The cells have 204 such bonds, counting each from both ends. The potential searched 24 at random, and 24 more whose tops or products were their cell's lowest in a quicker look at the rest. At the random ones it found a saddle at 9, products that didn't last at 7, other bonds reacting too or instead at 6 and no path at 2. Those counts aren't DFT's. At each bond with a barrier the potential then tried eight more poses of the intact molecule, and any in which the film had moved far or settled was passed over. DFT relaxed the lowest if it looked likely to add at least 0.08 eV and a tenth to the barrier, beyond any lasting change of the film at the path's start. ", "summary_eV": {"the lowest top over the free gas": {"r²SCAN+rVV10": 0.86, "r²SCAN": 0.96, "rev-vdW-DF2": 0.76, "PBE0-D3(BJ)": 0.55}, "the barrier at the bond with the lowest top": {"r²SCAN+rVV10": 0.41, "r²SCAN": 0.41, "rev-vdW-DF2": 0.31, "PBE0-D3(BJ)": 0.22}, "the lowest energy of reaction": {"r²SCAN+rVV10": 0.21, "r²SCAN": 0.3, "rev-vdW-DF2": 0.4, "PBE0-D3(BJ)": 0.09}, "a typical top over the free gas": {"r²SCAN+rVV10": 1.37, "r²SCAN": 1.47, "rev-vdW-DF2": 1.2, "PBE0-D3(BJ)": 1.42, "note": "It's over 3 bonds. The potential found a path of this reaction's own at only 9 of 24 random bonds. A doubt at one of them: With the gas taken from the path's start, the film relaxes to a form 0.81 eV over its first, so energies over the bare film may be too high by as much, and the barrier off by as much. The path's stretches weren't all joined by saddles' own descents, so it may have a further hump."}, "a typical barrier": {"r²SCAN+rVV10": 1.15, "r²SCAN": 1.16, "rev-vdW-DF2": 0.95, "PBE0-D3(BJ)": 1.29, "note": "It's over 3 bonds. The potential found a path of this reaction's own at only 9 of 24 random bonds. A doubt at one of them: With the gas taken from the path's start, the film relaxes to a form 0.81 eV over its first, so energies over the bare film may be too high by as much, and the barrier off by as much. The path's stretches weren't all joined by saddles' own descents, so it may have a further hump."}, "a typical energy of reaction": {"r²SCAN+rVV10": 0.63, "r²SCAN": 0.72, "rev-vdW-DF2": 0.65, "PBE0-D3(BJ)": 0.57, "note": "It's over 3 bonds. The potential found a path of this reaction's own at only 9 of 24 random bonds. A doubt at one of them: With the gas taken from the path's start, the film relaxes to a form 0.81 eV over its first, so energies over the bare film may be too high by as much, and the barrier off by as much."}}, "methods_agree_on": {"the sign of the lowest energy of reaction": true, "the sign of a typical energy of reaction": true, "the order of the bonds' tops": false, "the order of their energies of reaction": false}, "bonds": [{"cell": 1, "atoms_M_and_X": [39, 36], "chosen_for": "a low top", "outcome": "The path has one saddle.", "over_the_free_gas_and_the_bare_film_eV": {"before the top": {"r²SCAN+rVV10": 0.23, "r²SCAN": 0.31, "rev-vdW-DF2": 0.24, "PBE0-D3(BJ)": 0.13}, "top": {"r²SCAN+rVV10": 1.21, "r²SCAN": 1.29, "rev-vdW-DF2": 1.15, "PBE0-D3(BJ)": 1.09}, "products": {"r²SCAN+rVV10": 0.78, "r²SCAN": 0.85, "rev-vdW-DF2": 1.01, "PBE0-D3(BJ)": 0.66}}, "barrier_eV": {"r²SCAN+rVV10": 0.99, "r²SCAN": 0.98, "rev-vdW-DF2": 0.9, "PBE0-D3(BJ)": 0.96}, "r²SCAN+rVV10": {"zero-point_energies_to_add_eV": {"before the top": 0.1, "top": 0.07, "products": 0.13}, "top's_imaginary_wavenumber_with_the_rest_of_the_film_held_per_cm": 75, "bare_film": {"M's_neighbours_Å": "Se 2.45, Ge 2.47, Se 2.47, Ge 2.65", "X's_neighbours_Å": "Se 2.46, Se 2.58, Ge 2.65, Ge 2.82", "angles_at_X_from_M_degrees": [92, 114, 116], "distances_Å": {"M–X": 2.65}, "Bader_charges": {"M": 0.47, "X": 0.5}, "gap_at_Γ_eV": {"r²SCAN+rVV10": 1.0, "PBE0-D3(BJ)": 1.99}}, "before the top": {"distances_Å": {"M–X": 2.63, "M–Y": 2.77, "Y–H": 0.75, "X–H": 3.02}, "Bader_charges": {"M": 0.49, "X": 0.49, "Y": -0.05, "H": 0.01}, "Y's_neighbours_Å": "H 0.75", "gap_at_Γ_eV": {"r²SCAN+rVV10": 0.99, "PBE0-D3(BJ)": 1.98}}, "top": {"distances_Å": {"M–X": 4.16, "M–Y": 2.18, "Y–H": 0.8, "X–H": 2.11}, "Bader_charges": {"M": 0.51, "X": 0.68, "Y": 0.03, "H": -0.11}, "gap_at_Γ_eV": {"r²SCAN+rVV10": 0.92, "PBE0-D3(BJ)": 1.91}}, "products": {"distances_Å": {"M–X": 3.95, "M–Y": 1.53, "Y–H": 1.7, "X–H": 1.55}, "Bader_charges": {"M": 0.81, "X": 0.68, "Y": -0.26, "H": -0.33}, "Y's_neighbours_Å": "Ge 1.53", "gap_at_Γ_eV": {"r²SCAN+rVV10": 1.03, "PBE0-D3(BJ)": 2.04}}, "atoms_about_M_at_the_top_Å": "Ge(M) 0.00 0.00 0.00; H(Y) -0.86 -1.04 1.72; Ge -0.93 1.97 -1.20; Se 1.06 -1.08 -1.99; Se 1.78 1.41 1.08; H(H) -1.11 -1.37 2.40; Se -2.83 1.73 1.79; Ge(X) -2.69 -0.21 3.16; Ge -0.45 0.22 4.78; Se -0.73 -4.18 2.33; Se -4.16 -1.88 1.91", "rates": {"25 °C": {"log10_prefactor_per_s": 13.0, "log10_rate_once_there_per_s": -3.6, "log10_rate_at_1_bar_per_s": -13.9, "its_range_over_the_methods": [-15.3, -11.9], "free_energy_of_reaction_eV": 1.21}, "400 °C": {"log10_prefactor_per_s": 12.7, "log10_rate_once_there_per_s": 5.4, "log10_rate_at_1_bar_per_s": -2.2, "its_range_over_the_methods": [-2.8, -1.3], "free_energy_of_reaction_eV": 1.69}, "900 °C": {"log10_prefactor_per_s": 12.6, "log10_rate_once_there_per_s": 8.4, "log10_rate_at_1_bar_per_s": 2.0, "its_range_over_the_methods": [1.6, 2.5], "free_energy_of_reaction_eV": 2.33}}}}, {"cell": 1, "atoms_M_and_X": [40, 49], "chosen_for": "being typical", "outcome": "The path has one saddle.", "over_the_free_gas_and_the_bare_film_eV": {"before the top": {"r²SCAN+rVV10": 0.01, "r²SCAN": 0.11, "rev-vdW-DF2": 0.04, "PBE0-D3(BJ)": -0.07}, "top": {"r²SCAN+rVV10": 1.16, "r²SCAN": 1.25, "rev-vdW-DF2": 1.13, "PBE0-D3(BJ)": 1.2}, "products": {"r²SCAN+rVV10": 0.53, "r²SCAN": 0.61, "rev-vdW-DF2": 0.6, "PBE0-D3(BJ)": 0.54}}, "barrier_eV": {"r²SCAN+rVV10": 1.14, "r²SCAN": 1.14, "rev-vdW-DF2": 1.09, "PBE0-D3(BJ)": 1.27}, "r²SCAN+rVV10": {"zero-point_energies_to_add_eV": {"before the top": 0.09, "top": 0.04, "products": 0.1}, "top's_imaginary_wavenumber_with_the_rest_of_the_film_held_per_cm": 361, "bare_film": {"M's_neighbours_Å": "Se 2.53, Se 2.59, Ge 2.72", "X's_neighbours_Å": "Se 2.41, Se 2.48, Ge 2.53, Ge 2.72", "angles_at_X_from_M_degrees": [114, 115, 127], "distances_Å": {"M–X": 2.72}, "Bader_charges": {"M": 0.58, "X": 0.46}, "gap_at_Γ_eV": {"r²SCAN+rVV10": 1.0, "PBE0-D3(BJ)": 1.99}}, "before the top": {"distances_Å": {"M–X": 2.71, "M–Y": 5.47, "Y–H": 0.75, "X–H": 4.68}, "Bader_charges": {"M": 0.58, "X": 0.45, "Y": -0.06, "H": 0.03}, "Y's_neighbours_Å": "H 0.75", "gap_at_Γ_eV": {"r²SCAN+rVV10": 1.02, "PBE0-D3(BJ)": 2.02}}, "top": {"distances_Å": {"M–X": 3.61, "M–Y": 1.82, "Y–H": 1.05, "X–H": 1.69}, "Bader_charges": {"M": 0.74, "X": 0.58, "Y": -0.27, "H": -0.05}, "gap_at_Γ_eV": {"r²SCAN+rVV10": 1.13, "PBE0-D3(BJ)": 2.16}}, "products": {"distances_Å": {"M–X": 3.53, "M–Y": 1.68, "Y–H": 2.38, "X–H": 1.57}, "Bader_charges": {"M": 0.74, "X": 0.79, "Y": -0.37, "H": -0.31}, "Y's_neighbours_Å": "Ge 1.68", "gap_at_Γ_eV": {"r²SCAN+rVV10": 1.1, "PBE0-D3(BJ)": 2.1}}, "atoms_about_M_at_the_top_Å": "Ge(M) 0.00 0.00 0.00; H(Y) 0.14 -1.52 -1.00; H(H) -0.37 -2.09 -0.28; Se 0.42 1.16 -2.24; Se 2.15 -1.18 0.90; Se 0.78 2.32 1.58; Ge(X) -1.06 -3.41 0.52; Ge 2.24 -2.62 -1.18; Se -1.38 -4.53 -1.58; Se 0.68 -4.75 1.52; Ge -3.19 -3.79 1.75", "rates": {"25 °C": {"log10_prefactor_per_s": 13.0, "log10_rate_once_there_per_s": -6.4, "log10_rate_at_1_bar_per_s": -12.9, "its_range_over_the_methods": [-14.5, -12.5], "free_energy_of_reaction_eV": 0.94}, "400 °C": {"log10_prefactor_per_s": 12.1, "log10_rate_once_there_per_s": 3.5, "log10_rate_at_1_bar_per_s": -2.2, "its_range_over_the_methods": [-3.0, -2.1], "free_energy_of_reaction_eV": 1.44}, "900 °C": {"log10_prefactor_per_s": 11.7, "log10_rate_once_there_per_s": 6.8, "log10_rate_at_1_bar_per_s": 1.4, "its_range_over_the_methods": [1.0, 1.5], "free_energy_of_reaction_eV": 2.1}}}}, {"cell": 2, "atoms_M_and_X": [11, 12], "chosen_for": "a low top", "outcome": "The path has one saddle.", "over_the_free_gas_and_the_bare_film_eV": {"before the top": {"r²SCAN+rVV10": 0.45, "r²SCAN": 0.54, "rev-vdW-DF2": 0.45, "PBE0-D3(BJ)": 0.33}, "top": {"r²SCAN+rVV10": 0.86, "r²SCAN": 0.96, "rev-vdW-DF2": 0.76, "PBE0-D3(BJ)": 0.55}, "products": {"r²SCAN+rVV10": 0.49, "r²SCAN": 0.58, "rev-vdW-DF2": 0.67, "PBE0-D3(BJ)": 0.29}}, "barrier_eV": {"r²SCAN+rVV10": 0.41, "r²SCAN": 0.41, "rev-vdW-DF2": 0.31, "PBE0-D3(BJ)": 0.22}, "r²SCAN+rVV10": {"zero-point_energies_to_add_eV": {"before the top": 0.11, "top": 0.07, "products": 0.12}, "top's_imaginary_wavenumber_with_the_rest_of_the_film_held_per_cm": 102, "bare_film": {"M's_neighbours_Å": "Se 2.41, Se 2.51, Se 2.51, Ge 2.70", "X's_neighbours_Å": "Se 2.39, Se 2.49, Ge 2.60, Ge 2.70", "angles_at_X_from_M_degrees": [101, 113, 127], "distances_Å": {"M–X": 2.7}, "Bader_charges": {"M": 0.68, "X": 0.53}, "gap_at_Γ_eV": {"r²SCAN+rVV10": 0.9, "PBE0-D3(BJ)": 1.92}}, "before the top": {"distances_Å": {"M–X": 2.73, "M–Y": 2.83, "Y–H": 0.76, "X–H": 2.84}, "Bader_charges": {"M": 0.7, "X": 0.54, "Y": 0.01, "H": -0.06}, "Y's_neighbours_Å": "H 0.76", "other_bonds_changed": {"made": {"Ge–Se": 1}}, "gap_at_Γ_eV": {"r²SCAN+rVV10": 0.84, "PBE0-D3(BJ)": 1.83}}, "top": {"distances_Å": {"M–X": 4.37, "M–Y": 2.33, "Y–H": 0.76, "X–H": 2.47}, "Bader_charges": {"M": 0.7, "X": 0.63, "Y": -0.06, "H": 0.0}, "other_bonds_changed": {"made": {"Ge–Se": 1}, "parted": {"Ge–Se": 1}}, "gap_at_Γ_eV": {"r²SCAN+rVV10": 0.82, "PBE0-D3(BJ)": 1.81}}, "products": {"distances_Å": {"M–X": 4.38, "M–Y": 1.55, "Y–H": 1.34, "X–H": 1.56}, "Bader_charges": {"M": 1.0, "X": 0.7, "Y": -0.18, "H": -0.28}, "Y's_neighbours_Å": "Ge 1.55", "other_bonds_changed": {"made": {"Ge–Se": 3}}, "gap_at_Γ_eV": {"r²SCAN+rVV10": 0.85, "PBE0-D3(BJ)": 1.86}}, "atoms_about_M_at_the_top_Å": "Ge(M) 0.00 0.00 0.00; H(Y) -1.76 1.36 -0.69; Se 1.15 -0.99 -2.00; Se -1.43 -2.09 0.44; Se 1.94 -0.43 1.64; H(H) -2.51 1.33 -0.51; Ge(X) -2.17 3.77 -0.37; Se -1.02 3.70 -2.43; Se -0.67 4.30 1.28; Se -4.76 0.87 0.18; Ge -4.77 3.37 0.07", "rates": {"25 °C": {"log10_prefactor_per_s": 13.6, "log10_rate_once_there_per_s": 6.8, "log10_rate_at_1_bar_per_s": -7.6, "its_range_over_the_methods": [-9.3, -2.4], "free_energy_of_reaction_eV": 0.93}, "400 °C": {"log10_prefactor_per_s": 13.5, "log10_rate_once_there_per_s": 10.4, "log10_rate_at_1_bar_per_s": 1.0, "its_range_over_the_methods": [0.2, 3.3], "free_energy_of_reaction_eV": 1.44}, "900 °C": {"log10_prefactor_per_s": 13.4, "log10_rate_once_there_per_s": 11.7, "log10_rate_at_1_bar_per_s": 4.0, "its_range_over_the_methods": [3.6, 5.4], "free_energy_of_reaction_eV": 2.11}}}}, {"cell": 3, "atoms_M_and_X": [3, 50], "chosen_for": "low products", "outcome": "The path has one saddle. The barrier counts from another minimum of the molecule's, which lies 0.23 eV under the path's start. That minimum was found close by in another search, which may not be among these runs. The products' lowest form is 0.16 eV under the path's own end.", "over_the_free_gas_and_the_bare_film_eV": {"before the top": {"r²SCAN+rVV10": 0.16, "r²SCAN": 0.25, "rev-vdW-DF2": 0.21, "PBE0-D3(BJ)": 0.08}, "top": {"r²SCAN+rVV10": 1.88, "r²SCAN": 1.99, "rev-vdW-DF2": 1.81, "PBE0-D3(BJ)": 1.83}, "products": {"r²SCAN+rVV10": 0.21, "r²SCAN": 0.3, "rev-vdW-DF2": 0.4, "PBE0-D3(BJ)": 0.09}}, "barrier_eV": {"r²SCAN+rVV10": 1.73, "r²SCAN": 1.74, "rev-vdW-DF2": 1.59, "PBE0-D3(BJ)": 1.75}, "r²SCAN+rVV10": {"zero-point_energies_to_add_eV": {"before the top": 0.1, "top": 0.06, "products": 0.13}, "top's_imaginary_wavenumber_with_the_rest_of_the_film_held_per_cm": 665, "bare_film": {"M's_neighbours_Å": "Se 2.37, Se 2.41, Se 2.43, Ge 2.50", "X's_neighbours_Å": "Ge 2.50, Ge 2.50, Ge 2.52, Ge 2.52", "angles_at_X_from_M_degrees": [82, 107, 112], "distances_Å": {"M–X": 2.5}, "Bader_charges": {"M": 0.71, "X": 0.08}, "gap_at_Γ_eV": {"r²SCAN+rVV10": 0.94, "PBE0-D3(BJ)": 1.97}}, "before the top": {"distances_Å": {"M–X": 2.51, "M–Y": 2.96, "Y–H": 0.75, "X–H": 3.89}, "Bader_charges": {"M": 0.72, "X": 0.08, "Y": -0.02, "H": -0.02}, "Y's_neighbours_Å": "H 0.75", "gap_at_Γ_eV": {"r²SCAN+rVV10": 0.95, "PBE0-D3(BJ)": 1.98}}, "top": {"distances_Å": {"M–X": 3.19, "M–Y": 1.99, "Y–H": 0.84, "X–H": 2.21}, "Bader_charges": {"M": 1.02, "X": 0.02, "Y": -0.08, "H": 0.02}, "gap_at_Γ_eV": {"r²SCAN+rVV10": 0.98, "PBE0-D3(BJ)": 1.97}}, "products": {"distances_Å": {"M–X": 3.57, "M–Y": 1.54, "Y–H": 4.49, "X–H": 1.55}, "Bader_charges": {"M": 1.06, "X": 0.27, "Y": -0.27, "H": -0.28}, "Y's_neighbours_Å": "Ge 1.54", "gap_at_Γ_eV": {"r²SCAN+rVV10": 1.03, "PBE0-D3(BJ)": 2.09}}, "atoms_about_M_at_the_top_Å": "Ge(M) 0.00 0.00 0.00; H(Y) 0.15 1.84 0.73; H(H) 0.94 1.58 0.80; Se 0.29 -1.59 1.66; Se 1.38 -0.11 -1.87; Se -2.22 0.64 -0.43; Ge(X) 2.95 0.67 1.02; Ge 2.83 -1.72 1.64; Se -1.14 3.99 1.06; Ge 3.02 1.41 3.41; Ge 4.63 1.10 -0.69", "rates": {"25 °C": {"log10_prefactor_per_s": 13.1, "log10_rate_once_there_per_s": -16.0, "log10_rate_at_1_bar_per_s": -25.1, "its_range_over_the_methods": [-26.8, -23.8], "free_energy_of_reaction_eV": 0.65}, "400 °C": {"log10_prefactor_per_s": 12.7, "log10_rate_once_there_per_s": -0.3, "log10_rate_at_1_bar_per_s": -7.2, "its_range_over_the_methods": [-7.9, -6.6], "free_energy_of_reaction_eV": 1.13}, "900 °C": {"log10_prefactor_per_s": 12.5, "log10_rate_once_there_per_s": 5.0, "log10_rate_at_1_bar_per_s": -1.0, "its_range_over_the_methods": [-1.4, -0.7], "free_energy_of_reaction_eV": 1.75}}}}, {"cell": 3, "atoms_M_and_X": [6, 18], "chosen_for": "being typical", "outcome": "The path has one saddle. The barrier counts from another minimum of the molecule's, which lies 0.91 eV under the path's start.", "over_the_free_gas_and_the_bare_film_eV": {"before the top": {"r²SCAN+rVV10": 0.47, "r²SCAN": 0.57, "rev-vdW-DF2": 0.5, "PBE0-D3(BJ)": 0.37}, "top": {"r²SCAN+rVV10": 1.58, "r²SCAN": 1.68, "rev-vdW-DF2": 1.32, "PBE0-D3(BJ)": 1.71}, "products": {"r²SCAN+rVV10": 0.49, "r²SCAN": 0.57, "rev-vdW-DF2": 0.54, "PBE0-D3(BJ)": 0.43}}, "barrier_eV": {"r²SCAN+rVV10": 1.1, "r²SCAN": 1.12, "rev-vdW-DF2": 0.81, "PBE0-D3(BJ)": 1.34}, "r²SCAN+rVV10": {"zero-point_energies_to_add_eV": {"before the top": 0.13, "top": 0.08, "products": 0.14}, "top's_imaginary_wavenumber_with_the_rest_of_the_film_held_per_cm": 60, "bare_film": {"M's_neighbours_Å": "Se 2.37, Se 2.41, Ge 2.52, Ge 2.55", "X's_neighbours_Å": "Se 2.35, Se 2.39, Se 2.40, Ge 2.55", "angles_at_X_from_M_degrees": [105, 115, 132], "distances_Å": {"M–X": 2.55}, "Bader_charges": {"M": 0.51, "X": 0.76}, "gap_at_Γ_eV": {"r²SCAN+rVV10": 0.94, "PBE0-D3(BJ)": 1.97}}, "before the top": {"distances_Å": {"M–X": 2.56, "M–Y": 2.74, "Y–H": 0.75, "X–H": 2.93}, "Bader_charges": {"M": 0.55, "X": 0.76, "Y": -0.01, "H": -0.04}, "Y's_neighbours_Å": "H 0.75", "gap_at_Γ_eV": {"r²SCAN+rVV10": 0.94, "PBE0-D3(BJ)": 1.97}}, "top": {"distances_Å": {"M–X": 3.54, "M–Y": 1.81, "Y–H": 0.9, "X–H": 1.81}, "Bader_charges": {"M": 0.73, "X": 0.82, "Y": -0.15, "H": -0.02}, "other_bonds_changed": {"made": {"Ge(M)–Se": 1}}, "gap_at_Γ_eV": {"r²SCAN+rVV10": 0.9, "PBE0-D3(BJ)": 1.91}}, "products": {"distances_Å": {"M–X": 3.81, "M–Y": 1.54, "Y–H": 2.02, "X–H": 1.52}, "Bader_charges": {"M": 0.81, "X": 1.08, "Y": -0.27, "H": -0.27}, "Y's_neighbours_Å": "Ge 1.54", "gap_at_Γ_eV": {"r²SCAN+rVV10": 0.84, "PBE0-D3(BJ)": 1.85}}, "atoms_about_M_at_the_top_Å": "Ge(M) 0.00 0.00 0.00; H(Y) 0.54 -0.67 1.59; Se 0.56 -2.00 -1.19; H(H) 0.21 -1.42 1.97; Se -1.45 1.07 -1.65; Ge 2.13 1.26 -0.23; Se -2.38 -0.29 1.43; Ge(X) -1.32 -2.33 2.32; Se 1.41 -3.88 1.86; Se -1.85 -1.76 4.59; Se -2.40 -4.37 1.75", "rates": {"25 °C": {"log10_prefactor_per_s": 13.3, "log10_rate_once_there_per_s": -5.3, "log10_rate_at_1_bar_per_s": -20.5, "its_range_over_the_methods": [-22.8, -16.1], "free_energy_of_reaction_eV": 0.94}, "400 °C": {"log10_prefactor_per_s": 12.7, "log10_rate_once_there_per_s": 4.4, "log10_rate_at_1_bar_per_s": -5.5, "its_range_over_the_methods": [-6.5, -3.6], "free_energy_of_reaction_eV": 1.42}, "900 °C": {"log10_prefactor_per_s": 12.4, "log10_rate_once_there_per_s": 7.7, "log10_rate_at_1_bar_per_s": -0.4, "its_range_over_the_methods": [-1.0, 0.7], "free_energy_of_reaction_eV": 2.06}}}, "doubts": ["Some of these results are doubtful; see the notes after them."], "notes_on_the_results": {"doubts": ["With the gas taken from the path's start, the film relaxes to a form 0.81 eV over its first, so energies over the bare film may be too high by as much, and the barrier off by as much.", "The path's stretches weren't all joined by saddles' own descents, so it may have a further hump."]}}, {"cell": 3, "atoms_M_and_X": [50, 4], "chosen_for": "being typical", "outcome": "The path has 3 saddles. The barrier counts from another minimum of the molecule's, which lies 0.23 eV under the path's start.", "over_the_free_gas_and_the_bare_film_eV": {"before the top": {"r²SCAN+rVV10": 0.16, "r²SCAN": 0.25, "rev-vdW-DF2": 0.21, "PBE0-D3(BJ)": 0.08}, "top": {"r²SCAN+rVV10": 1.37, "r²SCAN": 1.48, "rev-vdW-DF2": 1.15, "PBE0-D3(BJ)": 1.35}, "products": {"r²SCAN+rVV10": 0.87, "r²SCAN": 0.96, "rev-vdW-DF2": 0.8, "PBE0-D3(BJ)": 0.73}}, "barrier_eV": {"r²SCAN+rVV10": 1.21, "r²SCAN": 1.23, "rev-vdW-DF2": 0.94, "PBE0-D3(BJ)": 1.27}, "r²SCAN+rVV10": {"zero-point_energies_to_add_eV": {"before the top": 0.1, "top": 0.08, "products": 0.13}, "top's_imaginary_wavenumber_with_the_rest_of_the_film_held_per_cm": 30, "each_step's_start,_saddle_and_end_over_the_path's_start,_at_the_search's_settings,_eV": [[0.0, 0.98, -0.02], [-0.02, 0.86, 0.66], [0.66, 0.95, 0.47]], "bare_film": {"M's_neighbours_Å": "Ge 2.50, Ge 2.50, Ge 2.52, Ge 2.52", "X's_neighbours_Å": "Se 2.36, Se 2.37, Ge 2.52, Ge 2.52", "angles_at_X_from_M_degrees": [85, 114, 120], "distances_Å": {"M–X": 2.52}, "Bader_charges": {"M": 0.08, "X": 0.54}, "gap_at_Γ_eV": {"r²SCAN+rVV10": 0.94, "PBE0-D3(BJ)": 1.97}}, "before the top": {"distances_Å": {"M–X": 2.53, "M–Y": 3.9, "Y–H": 0.75, "X–H": 3.73}, "Bader_charges": {"M": 0.08, "X": 0.54, "Y": -0.02, "H": -0.02}, "Y's_neighbours_Å": "H 0.75", "gap_at_Γ_eV": {"r²SCAN+rVV10": 0.95, "PBE0-D3(BJ)": 1.98}}, "top": {"distances_Å": {"M–X": 2.63, "M–Y": 2.52, "Y–H": 0.82, "X–H": 2.79}, "Bader_charges": {"M": 0.25, "X": 0.55, "Y": 0.02, "H": -0.13}, "other_bonds_changed": {"parted": {"Ge–Ge(M)": 1}}, "gap_at_Γ_eV": {"r²SCAN+rVV10": 0.9, "PBE0-D3(BJ)": 1.93}}, "products": {"distances_Å": {"M–X": 3.76, "M–Y": 1.54, "Y–H": 2.04, "X–H": 1.55}, "Bader_charges": {"M": 0.47, "X": 0.81, "Y": -0.29, "H": -0.3}, "Y's_neighbours_Å": "Ge 1.54", "other_bonds_changed": {"made": {"Ge(M)–Se": 1}}, "gap_at_Γ_eV": {"r²SCAN+rVV10": 0.97, "PBE0-D3(BJ)": 2.02}}, "atoms_about_M_at_the_top_Å": "Ge(M) 0.00 0.00 0.00; H(H) -1.35 1.48 -0.40; Ge 0.72 0.92 -2.18; Ge -1.29 -2.11 0.39; H(Y) -2.14 1.26 -0.43; Ge(X) -0.80 1.01 2.29; Se 1.91 -2.17 -0.74; Ge -0.82 -1.46 2.80; Se -0.13 3.88 0.02; Ge -3.78 0.26 -0.98; Se 0.67 2.37 3.51; Se -2.86 2.19 2.42", "rates": {"25 °C": {"log10_prefactor_per_s": 12.7, "log10_rate_once_there_per_s": -7.8, "log10_rate_at_1_bar_per_s": -16.9, "its_range_over_the_methods": [-18.7, -13.2], "free_energy_of_reaction_eV": 1.3}, "400 °C": {"log10_prefactor_per_s": 12.3, "log10_rate_once_there_per_s": 3.3, "log10_rate_at_1_bar_per_s": -3.7, "its_range_over_the_methods": [-4.5, -2.0], "free_energy_of_reaction_eV": 1.78}, "900 °C": {"log10_prefactor_per_s": 12.2, "log10_rate_once_there_per_s": 7.0, "log10_rate_at_1_bar_per_s": 0.9, "its_range_over_the_methods": [0.4, 1.8], "free_energy_of_reaction_eV": 2.4}}}}], "run_times": ["r²SCAN+rVV10 relaxation of the film alone, in VASP, 3 runs (104 atoms): 705 to 1,803 s each on 16 vCPUs (AMD EPYC, Intel Xeon).", "a search for the reaction's paths with the learned potential PET-MAD and D3(BJ), 3 runs (106 atoms): 4,561 to 5,272 s each on 8 vCPUs (Intel Xeon).", "r²SCAN+rVV10 search for the saddle and its two sides, in VASP, with the learned potential PET-MAD choosing the steps, 6 runs (106 atoms): 6,402 to 19,114 s each on 16 vCPUs (AMD EPYC, Intel Xeon).", "r²SCAN+rVV10 relaxation of the products, in VASP, with the learned potential PET-MAD choosing the steps, 6 runs (106 atoms): 908 to 1,615 s each on 16 vCPUs (AMD EPYC, Intel Xeon).", "r²SCAN+rVV10 relaxation of the film once the gas is taken out, in VASP, with the learned potential PET-MAD choosing the steps, 6 runs (104 atoms): 805 to 2,128 s each on 16 vCPUs (AMD EPYC, Intel Xeon).", "a search for the molecule's other poses with the learned potential PET-MAD and D3(BJ), 6 runs (106 atoms): 40 to 76 s each on 4 vCPUs (AMD EPYC, Intel Xeon).", "single points in r²SCAN+rVV10, then rev-vdW-DF2, then r²SCAN, then PBE0-D3(BJ), in VASP, 21 runs (2 to 106 atoms): 162 to 17,853 s each on 16 vCPUs (AMD EPYC, Intel Xeon).", "r²SCAN+rVV10 vibrations of the reacting atoms, by finite differences, in VASP, 24 runs (104 to 106 atoms): 2,082 to 12,291 s each on 16 vCPUs (AMD EPYC, Intel Xeon).", "r²SCAN+rVV10 single points with no spin, opposed spins and as a triplet, in VASP, 12 runs (106 atoms): 1,434 to 2,837 s each on 16 vCPUs (AMD EPYC, Intel Xeon).", "r²SCAN+rVV10 relaxation and vibrations of the free gas, in VASP (2 atoms): 198 s on 16 vCPUs (AMD EPYC)."]}